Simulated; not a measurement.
{"step": "AlHCl* → AlH* + Cl*", "face": "IrAl(110)", "about": "Part of a network of reactions for the thermal atomic layer deposition of IrAl on itself. The slab was cut from the crystal at rev-vdW-DF2's lattice (a = 3.006 Å), and is 6.5 Å thick, with its lowest 50% of atoms held and Al and Ir outermost. In rev-vdW-DF2 it had the lowest surface energy, by only 1 to 3%, of 8 endings of 5 low-index faces that aren't polar, each in its smallest cell, at chemical potentials midway between those of the film's equilibria with its two neighbouring solids. In rev-vdW-DF2's tests of this slab with Cl, CO and an adatom, a finer k-mesh than the energies' moved an energy of adsorption by up to 0.04 eV (2.2%), a wider cell (where the site was the same) by 0.02 eV (1.0%), and more held layers by 0.08 eV (4.1%), where the percentages are of those energies' mean size.", "method": "Plane-wave PAW DFT in our DFT code. rev-vdW-DF2 made the structures and vibrations, from starts that learned potentials proposed, and r²SCAN+rVV10, optB88-vdW and RPBE are single points on those structures. optB88-vdW is close kin to rev-vdW-DF2, so their agreement shows little, and RPBE has no dispersion, so it binds large fragments too weakly. A star marks what is adsorbed. Each fragment is alone in its cell on a clean face, where a film that grows is crowded and rough. Energies are electronic, with no zero-point energy unless they say so. The slab is Al32Ir32, with its lowest 32 atoms held, in a cell of 1.02 nm² by 22.5 Å, with a dipole correction. Its k-mesh is 2×2 shifted for structures and 3×3 for energies, which are extrapolated from a Gaussian smearing of 0.2 eV. Each energy had a search for lower electronic states. rev-vdW-DF2's also tested for a magnet, and the other methods have spin only where it found one. Wavenumbers are with the slab held still, so by the reduced mass the stretch of a bond to one of its atoms is too low, by up to about half where that atom is much the lighter. Reactants and products are each at their lowest found, and apart, from runs that aren't among those timed here. Atoms count as bonded within 1.22 times the sum of their covalent radii plus 0.1 Å, and hollows of different stacking aren't told apart.", "search": "The learned potential PET-MAD began 18 scans and 40 guesses with the bonds half made, and refined the lowest, which it also tried at 24 other places. Another learned potential climbed from 32 copies of the lowest tops. A second search began from a low pose of AlHCl* that DFT had relaxed, and DFT also tried pulling that apart. DFT tried 3 of the lowest paths, and a lower one may exist. Moves between sites and conformers are taken to be faster than the step. One calculator jumped between all these structures, which is the likely cause of any warning on its trajectory's energy.", "known_errors": ["Against 15 barriers of small molecules on Ru, Rh, Ir and NiAl, derived from measurements (three are those of functionals that match molecular beams, one of them RPBE), the mean absolute error was 0.41 eV (46% of the mean size) in rev-vdW-DF2, 0.50 (55%) in r²SCAN+rVV10, 0.35 (39%) in optB88-vdW and 0.16 (18%) in RPBE. On average rev-vdW-DF2 put the 7 from the gas 0.56 eV (77%) too low, the 5 splittings on the surface 0.29 eV (31%) too low and the 3 recombinations 0.28 eV (22%) too high. In rev-vdW-DF2, 29 differences between them of over 0.2 eV (0.87 on average) were 58% off, and 86% had the right sign. So rev-vdW-DF2 missed our pass mark (0.2 eV and 25%, with differences under 50% off and 85% right in sign). RPBE met it. Trends between faces are barely tested. No measured case had a halogen, a precursor or a large ligand, or was on Mo or a silicide.", "In all 26 whole reactions that were checked against tabulated enthalpies (of metal halides, carbonyls and RuO₄), all four methods put the way from the gaseous precursor to the film too far uphill, by a mean 1.6 to 1.9 eV a molecule (47% to 57% of the mean size). Their spread doesn't show this error, and how it's shared among the steps is unknown.", "A random 162 steps were searched again on PET-MAD alone, about three times as hard and from another seed. In rev-vdW-DF2 its top was over 0.1 eV lower (about 14% of a typical barrier) in 24, and that much higher in 11. Only 10 of the lower ones were converged saddles that lead to the products, and those were at most 0.5 eV lower.", "As a test of the program alone, VASP made r²SCAN+rVV10 single points on the same structures for 1099 steps of smaller fragments without spin. Its barriers differed from our DFT code's by a mean 0.004 eV (0.6% of their mean size), and by at most 0.03."], "outcome": "The top is a saddle that was converged on DFT's forces, with a negative curvature along its mode. DFT relaxations from its two sides gave the structures before and after it. Those could stop at 0.05 eV/Å, so either may be a shelf and no true minimum.", "top_above_the_reactants_eV": {"rev-vdW-DF2": 1.09, "r²SCAN+rVV10": 1.27, "optB88-vdW": 1.03, "RPBE": 1.32, "range": "0.29 eV, 25% of their mean size (0.24 eV without RPBE)"}, "reaction_energy_eV": {"rev-vdW-DF2": 1.0, "r²SCAN+rVV10": 1.15, "optB88-vdW": 0.97, "RPBE": 1.25, "range": "0.28 eV, 26% of their mean size (0.18 eV without RPBE)", "signs": "agree"}, "rates": {"about": "By transition-state theory, at kT/h over the highest in free energy of the top and the two sides, with no tunnelling, diffusion or count of equivalent paths. Where two fragments meet, a constant is per site, and is to be multiplied by both coverages. The adsorbate's atoms vibrate harmonically on a rigid slab, with imaginary modes and those under 50 cm⁻¹ raised to that, which understates the entropy of what is loosely bound.", "°C": [200, 300, 400], "forward": {"rev-vdW-DF2_zero_point_change_to_the_top_eV": -0.02, "rev-vdW-DF2_prefactor_over_the_top_at_300_°C_per_s": "1.3e+12", "log10_rate_constant_per_s": {"rev-vdW-DF2": [0.6, 2.6, 4.1], "r²SCAN+rVV10": [-1.3, 1.1, 2.7], "optB88-vdW": [1.3, 3.2, 4.5], "RPBE": [-1.8, 0.6, 2.4], "range": [3.1, 2.6, 2.1], "range_without_RPBE": [2.6, 2.1, 1.8]}}, "backward": {"rev-vdW-DF2_zero_point_change_to_the_top_eV": 0.0, "rev-vdW-DF2_prefactor_over_the_top_at_300_°C_per_s": "2.2e+12", "log10_rate_constant_per_s": {"rev-vdW-DF2": [11.4, 11.6, 11.7], "r²SCAN+rVV10": [11.1, 11.3, 11.5], "optB88-vdW": [11.7, 11.8, 11.9], "RPBE": [11.6, 11.7, 11.8], "range": [0.6, 0.5, 0.4], "range_without_RPBE": [0.6, 0.5, 0.4]}}}, "in_rev-vdW-DF2": {"apart": {"AlHCl*": "Al to 2 Al and 2 Ir; H to 1 Ir", "AlH*": "Al to 2 Al and 2 Ir", "Cl*": "Cl to 2 Al and 1 Ir"}, "along_the_path": {"before": {"eV_against_the_top_on_the_structures_mesh": -0.23, "parting_Al1–Cl2_Å": 2.27, "bonded": "Al to 2 Al and 2 Ir; Cl to 1 Al"}, "top": {"eV_against_the_top_on_the_structures_mesh": 0.0, "parting_Al1–Cl2_Å": 2.66, "bonded": "Al to 2 Al and 2 Ir; Cl to 1 Al"}, "after": {"eV_against_the_top_on_the_structures_mesh": -0.09, "parting_Al1–Cl2_Å": 3.29, "bonded": "Al to 2 Al and 2 Ir; Cl to 1 Al and 1 Ir"}}, "at_the_top": {"bonds_to_the_slab_Å": {"Al1–Ir(s)": [2.48, 2.55], "Al1–Al(s)": [2.75, 3.07], "Cl2–Al(s)": [2.41]}, "own_bonds_Å": {"Al1–Cl2": 2.66, "Al1–H3": 1.58}, "bader_charge_e": 0.56, "bader_charges_e": {"Al1": 1.97, "Cl2": -0.74, "H3": -0.68}, "work_function_eV": {"clean": 5.22, "with_it": 5.33}, "d_band_centre_of_the_bonded_atoms_when_clean_eV": -1.69, "largest_move_of_a_slab_atom_Å": 0.14, "wavenumbers_cm-1": "94i 78 132 164 211 322 425 491 1889", "structure_Å": "Al1 0.00 0.00 1.84; Cl2 -1.87 1.87 2.12; H3 0.23 -0.21 3.39; Al(s) -1.68 0.98 -0.11; Al(s) 1.92 -1.49 -0.05; Ir(s) 1.02 0.99 -0.19; Ir(s) -0.72 -1.44 -0.14"}}, "doubts": ["Some of these results are doubtful; see the notes after them."], "notes_on_the_results": {"doubts": ["AlHCl* is 0.77 eV higher in rev-vdW-DF2 in the lowest pose found with no bond past the usual limit."]}, "run_times": ["a search for a fragment's poses with the learned potential PET-MAD (67 atoms): 111 s on 16 vCPUs (AMD EPYC).", "a search for a step's saddles with the learned potential PET-MAD, 2 runs (67 atoms): 406 to 586 s each on 16 vCPUs (AMD EPYC, Intel Xeon).", "rev-vdW-DF2 search for a saddle and its ends in our DFT code, with the learned potential PET-MAD choosing the steps, 3 runs (67 atoms): 231 to 474 s each on 16 vCPUs (AMD EPYC, Intel Xeon).", "rev-vdW-DF2 relaxation of a slab in our DFT code (64 atoms): 18 s on 16 vCPUs (AMD EPYC).", "rev-vdW-DF2 single point on a slab in our DFT code, with a search for lower electronic states, 3 runs (64 to 67 atoms): 18 to 173 s each on 16 vCPUs (AMD EPYC).", "r²SCAN+rVV10 single point on a slab in our DFT code, with a search for lower electronic states, 2 runs (64 to 67 atoms): 67 to 75 s each on 16 vCPUs (AMD EPYC).", "optB88-vdW single point on a slab in our DFT code, with a search for lower electronic states, 2 runs (64 to 67 atoms): 24 to 33 s each on 16 vCPUs (AMD EPYC).", "RPBE single point on a slab in our DFT code, with a search for lower electronic states, 2 runs (64 to 67 atoms): 18 to 25 s each on 16 vCPUs (AMD EPYC).", "searches for saddles and their ends with a learned potential, and not DFT (67 atoms): 12 s on one shared H100.", "rev-vdW-DF2 force constants of an adsorbate by finite differences in our DFT code (67 atoms): 145 s on 16 vCPUs (AMD EPYC)."]}